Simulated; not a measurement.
{"formula": "MgInSn3", "space_group": "Ama2", "property": "Bader charges", "method": {"name": "r²SCAN, with Bader's analysis of the density", "program": "our DFT code", "known_error": "In our tests on over 100 crystals, our DFT code's and VASP's mean charges of an element differed by 0.01 e in the median, and by about 0.3 e at most, in perchlorates, where our DFT code's match a calculation with all the electrons."}, "notes": ["Sites are numbered by element in the order of the structure's list, and are given only where an element's atoms differ by 0.05 e or more.", "A Bader charge is not an oxidation state: in a salt it's usually smaller, and in an alloy it also counts how the atoms share the space.", "Our own script averages the atoms' charges, and gives any maximum of the density on a bond between two like atoms of a non-metal or metalloid to those atoms.", "Electrons between the atoms, as in an electride, count as an atom's unless the density has a maximum there.", "The values leave out spin–orbit coupling.", "The remaining notes are on the crystal's structure and ground state.", "r²SCAN puts grey tin, the reference for Sn, about 0.1 eV per atom too far below white tin, the metal (against the real difference in Mehl et al., arXiv:2010.07168). So a metal's formation energy can be about 0.1 eV too high for each Sn atom, as our fit to measured intermetallics also finds, with a wide scatter. That changes its energy above the hull only where elemental Sn is a competing phase."], "structure": {"cell": {"a": 12.591, "b": 8.047, "c": 5.707}, "sites": [["Mg", "4a", 0, 0, 0], ["In", "4b", 0.25, 0.1248, 0.1717], ["Sn", "4b", 0.25, 0.485, 0.2071], ["Sn", "8c", 0.0639, 0.1505, 0.4914]], "relaxed_in": "r²SCAN", "starting_structure": "a calculated one from the Alexandria database"}, "values": {"mean_charges_e": {"Mg": 1.49, "In": -0.01, "Sn": -0.49}, "charges_of_unlike_sites_e": {"Sn1": -0.21, "Sn2": -0.64}, "mean_basin_volumes_Å3": {"Mg": 8.4, "In": 30.6, "Sn": 35.2}}, "ground_state": {"method": "r²SCAN", "program": "our DFT code", "energy_above_hull_meV_per_atom": 117, "magnetic_order": "none"}, "run_times": {"this_property": ["Our DFT code, r²SCAN single point with Bader charges (10 atoms, 288 k-points): 87 s on 4 vCPUs (Intel Xeon)."]}}